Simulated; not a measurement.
{"formula": "KCe(SO4)2·H2O", "space_group": "P2_1/c", "property": "Bader charges", "method": {"name": "r²SCAN+U (U = 1 eV on Ce), with Bader's analysis of the density", "program": "our DFT code", "known_error": "In our tests on over 100 crystals, our DFT code's and VASP's mean charges of an element differed by 0.01 e in the median, and by about 0.3 e at most, in perchlorates, where our DFT code's match a calculation with all the electrons."}, "notes": ["Sites are numbered by element in the order of the structure's list, and are given only where an element's atoms differ by 0.05 e or more.", "A Bader charge is not an oxidation state: in a salt it's usually smaller, and in an alloy it also counts how the atoms share the space.", "Our own script averages the atoms' charges, and gives any maximum of the density on a bond between two like atoms of a non-metal or metalloid to those atoms.", "The remaining notes are on the crystal's structure and ground state.", "In our tests on UO₂, CeO₂ and CeF₃, the gap in r²SCAN+U was about 1 to 3 eV too narrow (against the measured gaps in Chen and Kaltsoyannis, J. Phys. Chem. C 126, 11426, 2022; Lukens et al., Chemical Science, 2023; and Itoh et al., Journal of Luminescence, 2009).", "r²SCAN+U can choose the wrong magnetic order, or give one to a crystal that really has none."], "caution": "The crystal's structure or ground state is in some doubt; see the notes after the results.", "structure": {"cell": {"a": 10.151, "b": 8.525, "c": 10.329, "beta": 118.29}, "sites": [["K", "4e", 0.2153, 0.183, 0.1916], ["Ce", "4e", 0.2654, 0.6625, 0.0387], ["H", "4e", 0.2701, 0.5129, 0.4219], ["H", "4e", 0.3975, 0.0125, 0.0826], ["S", "4e", 0.0444, 0.6318, 0.1766], ["S", "4e", 0.4827, 0.689, 0.8939], ["O", "4e", 0.0447, 0.7458, 0.068], ["O", "4e", 0.064, 0.7117, 0.3108], ["O", "4e", 0.0998, 0.0483, 0.3869], ["O", "4e", 0.172, 0.5227, 0.2115], ["O", "4e", 0.3003, 0.5373, 0.5246], ["O", "4e", 0.3326, 0.6142, 0.83], ["O", "4e", 0.4049, 0.0833, 0.6103], ["O", "4e", 0.4724, 0.6709, 0.3037], ["O", "4e", 0.4765, 0.2354, 0.454]], "relaxed_in": "r²SCAN+U (U = 1 eV on Ce)", "starting_structure": "a measured one from the Crystallography Open Database"}, "values": {"mean_charges_e": {"K": 0.91, "Ce": 2.34, "H": 0.63, "S": 4.08, "O": -1.41}, "charges_of_unlike_sites_e": {"O1": -1.42, "O2": -1.43, "O3": -1.43, "O4": -1.42, "O5": -1.25, "O6": -1.42, "O7": -1.43, "O8": -1.43, "O9": -1.43}, "mean_basin_volumes_Å3": {"K": 20.4, "Ce": 17.0, "H": 2.0, "S": 3.5, "O": 16.0}}, "ground_state": {"method": "r²SCAN+U", "program": "our DFT code", "energy_above_hull_meV_per_atom": 3, "magnetic_order": "ferromagnetic", "kind_of_order_is_decided_in_this_method": false}, "notes_on_the_results": {"notes": ["The basins leave out 2% of the cell, where the density is under 0.001 electrons per bohr³.", "The remaining notes are on the crystal's structure and ground state.", "The magnetic order is undecided, since the lowest states are too close to rank with confidence."]}, "run_times": {"this_property": ["Our DFT code, r²SCAN+U single point with Bader charges (60 atoms, 60 k-points, spin-polarised): 4.6 min on 16 vCPUs (AMD EPYC)."]}}